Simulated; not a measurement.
{"series": "Responses to fields and strains: ZrO2 with 2 Si on cation sites and n uncompensated anion vacancies, in a cell of 32 formula units, stress-free", "what_changes": "the number n", "about": "These values are gathered from the members' own records, and the series may have further members that aren't given here. A pair of members is compared in the methods that have both. The methods disagree on it if two put it in opposite orders, each by more than any stated margin, and it's otherwise too close to tell if one is within that margin. Signs are counted likewise. A percentage is null where the mean size is within the margin. Agreement between methods doesn't show that they're right.", "quantities": [{"quantity": "the polar phase's mean static permittivity", "methods_and_checks": ["DFT, for one domain at 0 K, from structures that the learned potential PET-MAD proposed. Each functional has its own relaxations. Against measurements, the static permittivity of stress-free cells in r²SCAN+rVV10 had errors of −31 to +145% (8 values) in HfO2 and its alloys and −11 to +27% (6 values) in ZrO2 and its alloys."], "members": [{"member": "n = 0 (Zr30Si2O64)", "note": "In r²SCAN and HSE06 the polar cell lies 26 to 27% of the way from the pure phase to the tetragonal phase, so its piezoelectric constants can be far from an undistorted one's.", "r²SCAN+rVV10": 26.8, "r²SCAN": 27.8, "PBEsol": 27.9, "LDA": 26.4, "HSE06": 26.8}, {"member": "n = 1 (Zr30Si2O63)", "r²SCAN+rVV10": 25.1, "r²SCAN": 25.8, "PBEsol": 26.3, "LDA": 24.9, "HSE06": 24.8}, {"member": "n = 2 (Zr30Si2O62)", "r²SCAN+rVV10": 25.4, "r²SCAN": 26.1, "PBEsol": 26.7, "LDA": 25.1, "HSE06": 25.1}], "agreement": {"margin": 0.3, "all methods": {"on_each_member's_sign": {"agree": 3, "disagree": 0}, "on_each_pair's_order": {"agree": 2, "disagree": 0, "too_close_to_tell": 1}}, "r²SCAN against r²SCAN+rVV10": {"on_each_member's_sign": {"agree": 3, "disagree": 0}, "on_each_pair's_order": {"agree": 2, "disagree": 0, "too_close_to_tell": 1}, "mean_difference": 0.8, "mean_absolute_difference_as_percent_of_the_mean_size": 3.1, "mean_absolute_difference_in_changes_between_members_as_percent_of_their_mean_size": 17.6}, "PBEsol against r²SCAN+rVV10": {"on_each_member's_sign": {"agree": 3, "disagree": 0}, "on_each_pair's_order": {"agree": 2, "disagree": 0, "too_close_to_tell": 1}, "mean_difference": 1.2, "mean_absolute_difference_as_percent_of_the_mean_size": 4.7, "mean_absolute_difference_in_changes_between_members_as_percent_of_their_mean_size": 11.8}, "LDA against r²SCAN+rVV10": {"on_each_member's_sign": {"agree": 3, "disagree": 0}, "on_each_pair's_order": {"agree": 2, "disagree": 0, "too_close_to_tell": 1}, "mean_difference": -0.3, "mean_absolute_difference_as_percent_of_the_mean_size": 1.2, "mean_absolute_difference_in_changes_between_members_as_percent_of_their_mean_size": 11.8}, "HSE06 against r²SCAN+rVV10": {"on_each_member's_sign": {"agree": 3, "disagree": 0}, "on_each_pair's_order": {"agree": 2, "disagree": 0, "too_close_to_tell": 1}, "mean_difference": -0.2, "mean_absolute_difference_as_percent_of_the_mean_size": 0.8, "mean_absolute_difference_in_changes_between_members_as_percent_of_their_mean_size": 17.6}}}, {"quantity": "the polar phase's e33, in C/m²", "methods_and_checks": ["DFT, for one domain at 0 K, from structures that the learned potential PET-MAD proposed. Each functional has its own relaxations. Signs are for an axis along the polarisation, as counted from the fluorite structure. This quantity wasn't checked against measurements in HfO2 or ZrO2."], "members": [{"member": "n = 0 (Zr30Si2O64)", "note": "In r²SCAN and HSE06 the polar cell lies 26 to 27% of the way from the pure phase to the tetragonal phase, so its piezoelectric constants can be far from an undistorted one's.", "r²SCAN+rVV10": -1.63, "r²SCAN": -1.6, "PBEsol": -1.58, "LDA": -1.65, "HSE06": -1.73}, {"member": "n = 1 (Zr30Si2O63)", "r²SCAN+rVV10": -1.59, "r²SCAN": -1.49, "PBEsol": -1.52, "LDA": -1.64, "HSE06": -1.49}, {"member": "n = 2 (Zr30Si2O62)", "r²SCAN+rVV10": -1.32, "r²SCAN": -1.22, "PBEsol": -1.26, "LDA": -1.4, "HSE06": -1.21}], "agreement": {"margin": 0.015, "all methods": {"on_each_member's_sign": {"agree": 3, "disagree": 0}, "on_each_pair's_order": {"agree": 2, "disagree": 0, "too_close_to_tell": 1}}, "r²SCAN against r²SCAN+rVV10": {"on_each_member's_sign": {"agree": 3, "disagree": 0}, "on_each_pair's_order": {"agree": 3, "disagree": 0}, "mean_difference": 0.0767, "mean_absolute_difference_as_percent_of_the_mean_size": 5.1, "mean_absolute_difference_in_changes_between_members_as_percent_of_their_mean_size": 22.6}, "PBEsol against r²SCAN+rVV10": {"on_each_member's_sign": {"agree": 3, "disagree": 0}, "on_each_pair's_order": {"agree": 3, "disagree": 0}, "mean_difference": 0.06, "mean_absolute_difference_as_percent_of_the_mean_size": 4.0, "mean_absolute_difference_in_changes_between_members_as_percent_of_their_mean_size": 6.5}, "LDA against r²SCAN+rVV10": {"on_each_member's_sign": {"agree": 3, "disagree": 0}, "on_each_pair's_order": {"agree": 2, "disagree": 0, "too_close_to_tell": 1}, "mean_difference": -0.05, "mean_absolute_difference_as_percent_of_the_mean_size": 3.3, "mean_absolute_difference_in_changes_between_members_as_percent_of_their_mean_size": 19.4}, "HSE06 against r²SCAN+rVV10": {"on_each_member's_sign": {"agree": 3, "disagree": 0}, "on_each_pair's_order": {"agree": 3, "disagree": 0}, "mean_difference": 0.0367, "mean_absolute_difference_as_percent_of_the_mean_size": 6.8, "mean_absolute_difference_in_changes_between_members_as_percent_of_their_mean_size": 67.7}}}, {"quantity": "the polar phase's d33 with its plane clamped, in pm/V", "methods_and_checks": ["DFT, for one domain at 0 K, from structures that the learned potential PET-MAD proposed. Each functional has its own relaxations. Signs are for an axis along the polarisation, as counted from the fluorite structure. This quantity wasn't checked against measurements in HfO2 or ZrO2."], "members": [{"member": "n = 0 (Zr30Si2O64)", "note": "In r²SCAN and HSE06 the polar cell lies 26 to 27% of the way from the pure phase to the tetragonal phase, so its piezoelectric constants can be far from an undistorted one's. The polar phase's softest strain has a modulus of 32 GPa in r²SCAN+rVV10, 18 GPa in r²SCAN, 30 GPa in PBEsol, 38 GPa in LDA and 4 GPa in HSE06, so the constants d that involve it are uncertain.", "r²SCAN+rVV10": -4.56, "r²SCAN": -4.85, "PBEsol": -4.53, "LDA": -4.39, "HSE06": -9.09}, {"member": "n = 1 (Zr30Si2O63)", "r²SCAN+rVV10": -4.42, "r²SCAN": -4.19, "PBEsol": -4.4, "LDA": -4.53, "HSE06": -4.16}, {"member": "n = 2 (Zr30Si2O62)", "r²SCAN+rVV10": -3.73, "r²SCAN": -3.51, "PBEsol": -3.72, "LDA": -3.94, "HSE06": -3.45}], "agreement": {"margin": 0.05, "all methods": {"on_each_member's_sign": {"agree": 3, "disagree": 0}, "on_each_pair's_order": {"agree": 2, "disagree": 1}}, "r²SCAN against r²SCAN+rVV10": {"on_each_member's_sign": {"agree": 3, "disagree": 0}, "on_each_pair's_order": {"agree": 3, "disagree": 0}, "mean_difference": 0.0533, "mean_absolute_difference_as_percent_of_the_mean_size": 5.8, "mean_absolute_difference_in_changes_between_members_as_percent_of_their_mean_size": 62.7}, "PBEsol against r²SCAN+rVV10": {"on_each_member's_sign": {"agree": 3, "disagree": 0}, "on_each_pair's_order": {"agree": 3, "disagree": 0}, "mean_difference": 0.02, "mean_absolute_difference_as_percent_of_the_mean_size": 0.5, "mean_absolute_difference_in_changes_between_members_as_percent_of_their_mean_size": 2.4}, "LDA against r²SCAN+rVV10": {"on_each_member's_sign": {"agree": 3, "disagree": 0}, "on_each_pair's_order": {"agree": 2, "disagree": 1}, "mean_difference": -0.05, "mean_absolute_difference_as_percent_of_the_mean_size": 3.9, "mean_absolute_difference_in_changes_between_members_as_percent_of_their_mean_size": 45.8}, "HSE06 against r²SCAN+rVV10": {"on_each_member's_sign": {"agree": 3, "disagree": 0}, "on_each_pair's_order": {"agree": 3, "disagree": 0}, "mean_difference": -1.33, "mean_absolute_difference_as_percent_of_the_mean_size": 39.9, "mean_absolute_difference_in_changes_between_members_as_percent_of_their_mean_size": 579.5}}}, {"quantity": "the tetragonal phase's mean static permittivity", "methods_and_checks": ["DFT, for one domain at 0 K, from structures that the learned potential PET-MAD proposed. Each functional has its own relaxations. Against measurements, the static permittivity of stress-free cells in r²SCAN+rVV10 had errors of −31 to +145% (8 values) in HfO2 and its alloys and −11 to +27% (6 values) in ZrO2 and its alloys."], "members": [{"member": "n = 0 (Zr30Si2O64)", "note": "In r²SCAN and HSE06 the tetragonal cell has distorted with the cell's own period, and only 73% of the Hf and Zr that could have eight bonds keep them. That can halve its permittivity. The other methods are in a less distorted form.", "r²SCAN+rVV10": 41.5, "r²SCAN": 48.2, "PBEsol": 45.1, "LDA": 34.1, "HSE06": 49.6}, {"member": "n = 1 (Zr30Si2O63)", "note": "In r²SCAN and HSE06 the tetragonal cell has distorted with the cell's own period, and only 57 to 72% of the Hf and Zr that could have eight bonds keep them. That can halve its permittivity. The other methods are in a less distorted form.", "r²SCAN+rVV10": 39.9, "r²SCAN": 45.3, "PBEsol": 42.1, "LDA": 34.4, "HSE06": 37.1}, {"member": "n = 2 (Zr30Si2O62)", "r²SCAN+rVV10": 39.2, "r²SCAN": 45.4, "PBEsol": 41.4, "LDA": 34.4, "HSE06": 53.2}], "agreement": {"margin": 0.3, "all methods": {"on_each_member's_sign": {"agree": 3, "disagree": 0}, "on_each_pair's_order": {"agree": 0, "disagree": 2, "too_close_to_tell": 1}}, "r²SCAN against r²SCAN+rVV10": {"on_each_member's_sign": {"agree": 3, "disagree": 0}, "on_each_pair's_order": {"agree": 2, "disagree": 0, "too_close_to_tell": 1}, "mean_difference": 6.1, "mean_absolute_difference_as_percent_of_the_mean_size": 15.2, "mean_absolute_difference_in_changes_between_members_as_percent_of_their_mean_size": 56.5}, "PBEsol against r²SCAN+rVV10": {"on_each_member's_sign": {"agree": 3, "disagree": 0}, "on_each_pair's_order": {"agree": 3, "disagree": 0}, "mean_difference": 2.67, "mean_absolute_difference_as_percent_of_the_mean_size": 6.6, "mean_absolute_difference_in_changes_between_members_as_percent_of_their_mean_size": 60.9}, "LDA against r²SCAN+rVV10": {"on_each_member's_sign": {"agree": 3, "disagree": 0}, "on_each_pair's_order": {"agree": 0, "disagree": 0, "too_close_to_tell": 3}, "mean_difference": -5.9, "mean_absolute_difference_as_percent_of_the_mean_size": 14.7, "mean_absolute_difference_in_changes_between_members_as_percent_of_their_mean_size": 113.0}, "HSE06 against r²SCAN+rVV10": {"on_each_member's_sign": {"agree": 3, "disagree": 0}, "on_each_pair's_order": {"agree": 1, "disagree": 2}, "mean_difference": 6.43, "mean_absolute_difference_as_percent_of_the_mean_size": 20.6, "mean_absolute_difference_in_changes_between_members_as_percent_of_their_mean_size": 730.4}}}, {"quantity": "the monoclinic phase's mean static permittivity", "methods_and_checks": ["DFT, for one domain at 0 K, from structures that the learned potential PET-MAD proposed. Each functional has its own relaxations. Against measurements, the static permittivity of stress-free cells in r²SCAN+rVV10 had errors of −31 to +145% (8 values) in HfO2 and its alloys and −11 to +27% (6 values) in ZrO2 and its alloys."], "members": [{"member": "n = 0 (Zr30Si2O64)", "r²SCAN+rVV10": 18.7, "r²SCAN": 19.1, "PBEsol": 19.5, "LDA": 18.5, "HSE06": 18.4}, {"member": "n = 1 (Zr30Si2O63)", "r²SCAN+rVV10": 19.2, "r²SCAN": 19.6, "PBEsol": 20.1, "LDA": 19.8, "HSE06": 19.0}, {"member": "n = 2 (Zr30Si2O62)", "r²SCAN+rVV10": 20.0, "r²SCAN": 20.5, "PBEsol": 20.9, "LDA": 19.8, "HSE06": 19.8}], "agreement": {"margin": 0.2, "all methods": {"on_each_member's_sign": {"agree": 3, "disagree": 0}, "on_each_pair's_order": {"agree": 2, "disagree": 0, "too_close_to_tell": 1}}, "r²SCAN against r²SCAN+rVV10": {"on_each_member's_sign": {"agree": 3, "disagree": 0}, "on_each_pair's_order": {"agree": 3, "disagree": 0}, "mean_difference": 0.433, "mean_absolute_difference_as_percent_of_the_mean_size": 2.2, "mean_absolute_difference_in_changes_between_members_as_percent_of_their_mean_size": 7.7}, "PBEsol against r²SCAN+rVV10": {"on_each_member's_sign": {"agree": 3, "disagree": 0}, "on_each_pair's_order": {"agree": 3, "disagree": 0}, "mean_difference": 0.867, "mean_absolute_difference_as_percent_of_the_mean_size": 4.5, "mean_absolute_difference_in_changes_between_members_as_percent_of_their_mean_size": 7.7}, "LDA against r²SCAN+rVV10": {"on_each_member's_sign": {"agree": 3, "disagree": 0}, "on_each_pair's_order": {"agree": 2, "disagree": 0, "too_close_to_tell": 1}, "mean_difference": 0.0667, "mean_absolute_difference_as_percent_of_the_mean_size": 1.7, "mean_absolute_difference_in_changes_between_members_as_percent_of_their_mean_size": 61.5}, "HSE06 against r²SCAN+rVV10": {"on_each_member's_sign": {"agree": 3, "disagree": 0}, "on_each_pair's_order": {"agree": 3, "disagree": 0}, "mean_difference": -0.233, "mean_absolute_difference_as_percent_of_the_mean_size": 1.2, "mean_absolute_difference_in_changes_between_members_as_percent_of_their_mean_size": 7.7}}}]}